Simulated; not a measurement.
{"series": "Fe through sheets with a divacancy", "what_changes": "the sheet", "about": "These values are gathered from the members' own records, and the series may have further members that aren't given here. A pair of members is compared in the methods that have both. The methods disagree on it if two put it in opposite orders, each by more than any stated margin, and it's otherwise too close to tell if one is within that margin. Signs are counted likewise. A percentage is null where the mean size is within the margin. Agreement between methods doesn't show that they're right.", "quantities": [{"quantity": "the barrier for one neutral atom to pass through, from where it lands on the upper face (0 where it falls into the opening; a low one can hide a deep trap, as it leaves out the energy to get away), in eV", "methods_and_checks": ["Plane-wave PAW DFT in our DFT code, on a neutral, free-standing sheet. r²SCAN+rVV10 (in TaS₂ and NbS₂, rev-vdW-DF2) relaxed the minima and paths, which the learned potential PET-MAD-S 1.6 proposed, and the other functionals are single points at its structures. The barriers are unchecked, as we found no measured one for a metal's passage through a known opening. Against related measurements, mostly on supported sheets or bulk crystals, r²SCAN+rVV10 missed two of our marks. Taking a top under the free atom's energy plus 0.3 eV as passable, it gave 4 of 5 reported outcomes (3 of them inferred with DFT's help), but not the only one that was blocked, Au at bilayer silica. For K on graphene it gave a binding 46% (0.46 eV) stronger, and a height just over 7% lower, than those on graphite, against marks of 25% and 7%. It met our marks on 6 bond lengths in graphene's holes (1.2% off on average; 4 are EXAFS fits of N-doped carbon powders) and on adatoms' sites and magnetism (5 of 6 right, but not Co's site). The search can miss a lower path or minimum. A second one, with other random starts and twice the effort, moved 5 of 58 random cases' barriers by over 0.1 eV: one down by 0.4 eV (53%), and four up by 8 to 14%. Another learned potential led DFT to a barrier over 0.1 eV lower in 2 of 27 (by 4 to 5%), and to such a deeper minimum in 1 of 28 (by 7% of its binding). Cells about twice as large moved 10 barriers by 0.05 eV on average (1.5% of their mean, but 45% of the smallest), and their binding energies by up to 7%, though the cases that depend most on the k-mesh weren't among them. In 4 cases VASP, on the same structures, differed by up to 0.02 eV in the barrier (at most 8%) and up to 0.13 eV in the binding energy (29% of that one)."], "members": [{"member": "graphene", "note": "In r²SCAN+rVV10 the opening holds the atom 5.5 eV more tightly than the perfect sheet does, so getting away costs more than passing. The finer k-mesh moved r²SCAN+rVV10's barrier from 0.23 to 0.17 eV, so it probably depends on the cell's size too.", "r²SCAN+rVV10": 0.17, "HSE06+rVV10": 0.06, "rev-vdW-DF2": 0.23, "RPBE": 0.24}, {"member": "monolayer h-BN", "note": "In r²SCAN+rVV10 the opening holds the atom 7.4 eV more tightly than the perfect sheet does, so getting away costs more than passing.", "r²SCAN+rVV10": 0.16, "HSE06+rVV10": 0.14, "rev-vdW-DF2": 0.22, "RPBE": 0.24}], "agreement": {"margin": 0.1, "all methods": {"on_each_member's_sign": {"agree": 1, "disagree": 0, "too_close_to_tell": 1}, "on_each_pair's_order": {"agree": 0, "disagree": 0, "too_close_to_tell": 1}}, "HSE06+rVV10 against r²SCAN+rVV10": {"on_each_member's_sign": {"agree": 1, "disagree": 0, "too_close_to_tell": 1}, "on_each_pair's_order": {"agree": 0, "disagree": 0, "too_close_to_tell": 1}, "mean_difference": -0.065, "mean_absolute_difference_as_percent_of_the_mean_size": 39.4, "mean_absolute_difference_in_changes_between_members_as_percent_of_their_mean_size": null}, "rev-vdW-DF2 against r²SCAN+rVV10": {"on_each_member's_sign": {"agree": 2, "disagree": 0}, "on_each_pair's_order": {"agree": 0, "disagree": 0, "too_close_to_tell": 1}, "mean_difference": 0.06, "mean_absolute_difference_as_percent_of_the_mean_size": 36.4, "mean_absolute_difference_in_changes_between_members_as_percent_of_their_mean_size": null}, "RPBE against r²SCAN+rVV10": {"on_each_member's_sign": {"agree": 2, "disagree": 0}, "on_each_pair's_order": {"agree": 0, "disagree": 0, "too_close_to_tell": 1}, "mean_difference": 0.075, "mean_absolute_difference_as_percent_of_the_mean_size": 45.5, "mean_absolute_difference_in_changes_between_members_as_percent_of_their_mean_size": null}}}, {"quantity": "the atom's binding energy in the deepest minimum that was found at the opening with the sheet's atoms in their places, from the free atom (positive where it binds), in eV", "methods_and_checks": ["Plane-wave PAW DFT in our DFT code, on a neutral, free-standing sheet. r²SCAN+rVV10 (in TaS₂ and NbS₂, rev-vdW-DF2) relaxed the minima and paths, which the learned potential PET-MAD-S 1.6 proposed, and the other functionals are single points at its structures. The barriers are unchecked, as we found no measured one for a metal's passage through a known opening. Against related measurements, mostly on supported sheets or bulk crystals, r²SCAN+rVV10 missed two of our marks. Taking a top under the free atom's energy plus 0.3 eV as passable, it gave 4 of 5 reported outcomes (3 of them inferred with DFT's help), but not the only one that was blocked, Au at bilayer silica. For K on graphene it gave a binding 46% (0.46 eV) stronger, and a height just over 7% lower, than those on graphite, against marks of 25% and 7%. It met our marks on 6 bond lengths in graphene's holes (1.2% off on average; 4 are EXAFS fits of N-doped carbon powders) and on adatoms' sites and magnetism (5 of 6 right, but not Co's site). The search can miss a lower path or minimum. A second one, with other random starts and twice the effort, moved 5 of 58 random cases' barriers by over 0.1 eV: one down by 0.4 eV (53%), and four up by 8 to 14%. Another learned potential led DFT to a barrier over 0.1 eV lower in 2 of 27 (by 4 to 5%), and to such a deeper minimum in 1 of 28 (by 7% of its binding). Cells about twice as large moved 10 barriers by 0.05 eV on average (1.5% of their mean, but 45% of the smallest), and their binding energies by up to 7%, though the cases that depend most on the k-mesh weren't among them. In 4 cases VASP, on the same structures, differed by up to 0.02 eV in the barrier (at most 8%) and up to 0.13 eV in the binding energy (29% of that one)."], "members": [{"member": "graphene", "note": "The finer k-mesh moved r²SCAN+rVV10's barrier from 0.23 to 0.17 eV, so it probably depends on the cell's size too.", "r²SCAN+rVV10": 6.2, "HSE06+rVV10": 5.4, "rev-vdW-DF2": 5.6, "RPBE": 4.67}, {"member": "monolayer h-BN", "r²SCAN+rVV10": 7.75, "HSE06+rVV10": 7.32, "rev-vdW-DF2": 7.42, "RPBE": 6.68}], "agreement": {"margin": 0.1, "all methods": {"on_each_member's_sign": {"agree": 2, "disagree": 0}, "on_each_pair's_order": {"agree": 1, "disagree": 0}}, "HSE06+rVV10 against r²SCAN+rVV10": {"on_each_member's_sign": {"agree": 2, "disagree": 0}, "on_each_pair's_order": {"agree": 1, "disagree": 0}, "mean_difference": -0.615, "mean_absolute_difference_as_percent_of_the_mean_size": 8.8, "mean_absolute_difference_in_changes_between_members_as_percent_of_their_mean_size": 23.9}, "rev-vdW-DF2 against r²SCAN+rVV10": {"on_each_member's_sign": {"agree": 2, "disagree": 0}, "on_each_pair's_order": {"agree": 1, "disagree": 0}, "mean_difference": -0.465, "mean_absolute_difference_as_percent_of_the_mean_size": 6.7, "mean_absolute_difference_in_changes_between_members_as_percent_of_their_mean_size": 17.4}, "RPBE against r²SCAN+rVV10": {"on_each_member's_sign": {"agree": 2, "disagree": 0}, "on_each_pair's_order": {"agree": 1, "disagree": 0}, "mean_difference": -1.3, "mean_absolute_difference_as_percent_of_the_mean_size": 18.6, "mean_absolute_difference_in_changes_between_members_as_percent_of_their_mean_size": 29.7}}}]}